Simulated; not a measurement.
{"formula": "KYHgS3", "space_group": "Cmcm", "property": "relaxed structure and formation energy", "method": {"name": "r²SCAN+rVV10", "program": "dft"}, "notes": ["A learned potential took the relaxation's first steps, and DFT finished it. No distortion of lower symmetry was looked for, except any that an order of spins or orbitals brings, so the crystal may be unstable against one.", "The values with spin–orbit coupling rest on a further run, with no atom moved. All the others leave it out.", "The hull is built from a list of measured and predicted phases of these elements, in the same method. Most of those were relaxed by a learned potential and then loosely by DFT, which in a few left the potential's cell as it was.", "In our tests the cohesive energies of 22 transition metals missed by 0.4 eV per atom on average, and a compound carries its elements' errors in proportion.", "A label such as S1 counts that element's sites, in the structure's order.", "Our list of phases has no other structure of this formula, so none was compared.", "The gap in r²SCAN+rVV10 is typically 20 to 30% too narrow, by our tests."], "values": {"formation_energy_eV_per_atom": -1.483, "energy_above_hull_meV_per_atom": 68, "cohesive_energy_eV_per_atom": 4.02, "band_gap_eV": 2.24, "gap_is_direct": true, "least_direct_gap_eV": 2.24, "density_g_per_cm3": 4.62, "volume_Å3_per_atom": 25.44, "magnetic_order": "none", "formation_energy_with_spin_orbit_eV_per_atom": -1.493, "band_gap_with_spin_orbit_eV": 2.22, "least_direct_gap_with_spin_orbit_eV": 2.22, "dimensions_of_bonding": 3, "is_polar": false, "nearest_neighbours_Å": {"Hg–S": 2.45, "Y–S": 2.78, "K–S": 3.17}, "neighbours": {"K": "8 S (2 at 3.17, 2 at 3.44 and 4 at 3.55 Å) and 2 Hg at 3.57 Å", "Y": "6 S (4 at 2.78 and 2 at 2.81 Å) [YS₆ octahedron, angles 86 to 94°]", "Hg": "4 S (2 at 2.45 and 2 at 2.65 Å) [HgS₄ tetrahedron, angles 101 to 129°]", "S1": "2 Hg at 2.65 Å, 2 Y at 2.81 Å and 2 K at 3.17 Å", "S2": "1 Hg at 2.45 Å, 2 Y at 2.78 Å and 3 K (1 at 3.44 and 2 at 3.55 Å)"}, "shortest_distances_of_other_pairs_Å": {"Y–Hg": 3.44}, "lowest_mixture_of_other_formulas": [{"formula": "KYS2", "space_group": "R-3m", "share_of_atoms": 0.667, "formation_energy_eV_per_atom": -2.206, "structure_is_from": "the Materials Project"}, {"formula": "HgS", "space_group": "P3_221", "share_of_atoms": 0.333, "formation_energy_eV_per_atom": -0.242, "structure_is_from": "the Materials Project"}], "energy_above_that_mixture_meV_per_atom": 68}, "structure": {"cell": {"a": 4.077, "b": 14.09, "c": 10.627}, "sites": [["K", "4c", 0, 0.2633, 0.25], ["Y", "4a", 0, 0, 0], ["Hg", "4c", 0, 0.5557, 0.25], ["S", "4c", 0, 0.936, 0.25], ["S", "8f", 0, 0.3699, 0.5414]], "relaxed_in": "r²SCAN+rVV10", "before_relaxation": {"source": "a calculated one from the Alexandria database", "space_group": "Cmcm", "cell": {"a": 4.127, "b": 14.613, "c": 10.746}, "sites": [["K", "4c", 0, 0.2674, 0.25], ["Y", "4a", 0, 0, 0], ["Hg", "4c", 0, 0.5565, 0.25], ["S", "4c", 0, 0.9389, 0.25], ["S", "8f", 0, 0.3742, 0.5398]]}}, "notes_on_the_results": {"notes": ["Through its 6 S, Y shares edges with 2 Y and 4 Hg, and corners with 2 Y (Y–S–Y 143°). Through its 4 S, Hg shares edges with 4 Y, and corners with 2 Hg (Hg–S–Hg 101°). That count leaves out K.", "The formation energy is relative to bcc K, hcp Y (ferromagnetic in r²SCAN+rVV10, unlike the real metal; the moments lower that metal by about 40 meV per Y atom), solid Hg and orthorhombic S₈.", "No moments survive from a start with parallel spins.", "The band gap is direct, at Γ."], "on_the_method": {"known_error": "On compounds with a large volume per atom in our tests, it missed measured formation enthalpies by 0.06 eV per atom and volumes by 1.7% on average. Its competing phases and elements may have used any of our builds. Put on one zero, their energies agreed within 0.13 meV per atom in nine of ten, but about one magnetic run in fifty ended in another state."}}, "run_times": {"relaxation_and_ground_state": ["The learned potential PET-MAD, first guess at the structure, which DFT may not use (12 atoms): 19 s on 4 vCPUs (Intel Xeon).", "r²SCAN+rVV10 single point, 3 runs (12 atoms): from 13 s (24 k-points) to 33 s (48 k-points, spin-polarised) on 4 vCPUs (Intel Xeon), summing to 76 s.", "r²SCAN+rVV10 relaxation (12 atoms, 48 k-points, 7 steps): 5 s on 16 vCPUs (AMD EPYC).", "r²SCAN+rVV10 single point with band energies (12 atoms, 48 k-points, bands at 52 k-points): 8 s on 16 vCPUs (Intel Xeon).", "r²SCAN+rVV10 single point with band energies (12 atoms, 48 k-points, bands at 4 k-points): 16 s on 4 vCPUs (Intel Xeon).", "r²SCAN+rVV10+SOC single point with band energies (12 atoms, 24 k-points, bands at 8 k-points): 10 s on 16 vCPUs (Intel Xeon).", "Together these used 14 vCPU-minutes."]}}